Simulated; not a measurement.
{"material": "amorphous Al₅₁Ge₂₈Zr₂₁ oxide", "family": "optical oxide films and glasses", "design": {"base": "Al", "second": "Zr", "second_percent": 21, "third": "Ge", "third_percent": 28, "fourth": null, "fourth_percent": 0}, "nominal_atomic_percent": {"Al": 18.58, "Ge": 10.2, "O": 63.57, "Zr": 7.65}, "method": "One cell of this glass, which learned potentials quenched from the melt and DFT then relaxed. One cell's values scatter about the glass's. Springs kept the hot anions from pairing. So fast a quench leaves more disorder than a real glass has, and the composition may really crystallise or unmix. VASP then calculated the cells in r²SCAN+rVV10 at one k-point, without spin. A cell counts as relaxed if no force is over 0.15 eV/Å. A learned potential proposes how the ions follow a strain or a field, and directions in which it slides are pinned. That can leave one cell's modulus a fifth too high. The moduli are Voigt's averages, an upper bound. Neighbours are counted within 1.32 times the cation's usual distance to its three nearest anions, and their means are over the cations. The mean bond length averages each kind of bond's median. The formation energy is from the elements' crystals and molecules, whose runs had their own cutoff and k-meshes, with no correction. The electrons' responses are plain r²SCAN's. The spectrum is of independent electrons on a finer mesh, with the empty bands raised by HSE06's shift. Tauc's line is fitted where α is 30,000 to 200,000 per cm, and no gap is given where it ends well below the cells' lowest transitions. The index is at 633 nm, from ε∞ in a finite field, with that spectrum's dispersion.", "check_against_measurements": {"summary": "Against measurements on dense films and bulk glasses of oxides and oxynitrides, this method's mean error, and its root-mean-square error in a change, were: density 1% low and 5% (45 cases); Young's modulus 18% low and 21% (29 cases); index 1% high and 3% (34 cases); dielectric constant κ 3% low and 37% (76 cases); Tauc gap 13% low and 23% (31 cases, and 1 with no value). Over amorphous materials of all sorts, they were 1% high and 2% for 50 bond lengths, and 1% high and 13% for 53 coordination numbers. No formation energy or thermal conductivity was compared.", "properties": {"density": {"bar": "met", "least_change_taken_as_resolved": "12%"}, "Young's modulus": {"bar": "missed, with an error in a change of 21% (23% among films), against a bar of 11% and 64% for predicting no change", "least_change_taken_as_resolved": "26%"}, "refractive index": {"bar": "missed, with an error in a change of 4.1% among films, against a bar of 3.5% and 19% for predicting no change", "least_change_taken_as_resolved": "7%"}, "dielectric constant κ": {"bar": "missed, with an error in a change of 37% (45% among films), against a bar of 15% and 90% for predicting no change", "least_change_taken_as_resolved": "57%"}, "Tauc gap": {"bar": "missed, with an error in a change of 23%, against a bar of 9% and 39% for predicting no change", "least_change_taken_as_resolved": "26%"}, "mean bond length": {"bar": "missed, with an error in a change of 2.7% among films, against a bar of 2% and 22% for predicting no change", "least_change_taken_as_resolved": "4%"}, "mean coordination number": {"bar": "missed, with an error in a change of 13% (15% among films), against a bar of 10% and 69% for predicting no change", "least_change_taken_as_resolved": "17%"}}}, "atoms_in_the_cell": {"Al": 18, "Ge": 10, "O": 61, "Zr": 7}, "density_g_per_cm3": 4.174, "youngs_modulus_gpa": 114.053, "mean_coordination": 5.0, "mean_bond_length_angstrom": 1.894, "formation_energy_ev_per_atom": -2.843, "bulk_modulus_gpa": 110.473, "shear_modulus_gpa": 42.944, "failures": [], "structure_from_the_learned_potential": {"cubic_cell_side_angstrom": 10.447, "positions_angstrom": {"Al": [[8.583, 6.185, 3.769], [4.868, 4.522, 0.371], [1.389, 6.146, 3.126], [3.13, 9.636, 1.988], [8.021, 5.67, 8.282], [9.039, 4.215, 6.285], [3.497, 1.838, 0.706], [10.14, 7.205, 5.76], [4.836, 5.257, 8.025], [6.322, 7.835, 8.624], [0.807, 0.57, 10.303], [0.395, 8.614, 1.509], [0.837, 6.806, 8.299], [6.539, 2.98, 6.917], [0.246, 9.962, 7.186], [8.051, 0.782, 5.99], [3.94, 3.363, 6.401], [2.608, 1.248, 8.404]], "Ge": [[2.844, 6.57, 5.825], [8.976, 8.6, 9.449], [9.633, 0.913, 3.036], [2.261, 9.689, 5.165], [7.917, 4.374, 0.839], [1.368, 2.439, 5.648], [5.127, 9.318, 5.657], [0.998, 2.964, 2.238], [0.004, 4.077, 9.791], [5.803, 0.082, 8.522]], "O": [[3.877, 0.094, 5.433], [6.426, 5.25, 0.629], [6.729, 9.999, 2.305], [4.065, 8.141, 1.854], [10.124, 8.323, 8.042], [10.382, 6.389, 4.08], [6.264, 6.201, 7.798], [1.269, 0.116, 8.501], [9.521, 10.372, 9.996], [1.643, 4.439, 3.053], [7.47, 7.21, 2.753], [9.22, 0.514, 7.292], [0.987, 5.201, 9.002], [8.578, 7.679, 5.023], [6.519, 0.743, 10.025], [1.285, 0.67, 5.872], [2.931, 6.2, 4.123], [0.376, 2.182, 3.798], [5.482, 3.146, 5.467], [5.617, 8.187, 4.364], [8.039, 1.866, 2.857], [6.8, 1.294, 7.545], [2.172, 9.628, 3.452], [1.259, 6.489, 6.544], [7.896, 7.175, 9.205], [5.537, 5.171, 3.741], [7.928, 2.534, 5.648], [7.431, 9.404, 8.731], [5.1, 3.538, 7.834], [8.856, 4.944, 9.868], [1.674, 9.725, 0.851], [2.179, 7.587, 9.069], [7.75, 2.678, 0.367], [6.712, 10.197, 5.35], [1.475, 7.229, 1.795], [3.363, 8.244, 5.913], [2.739, 2.57, 2.106], [10.108, 2.47, 9.21], [8.301, 4.663, 2.528], [3.986, 5.433, 1.651], [4.839, 2.819, 0.297], [8.118, 4.93, 4.942], [2.567, 2.516, 7.196], [9.025, 0.196, 4.604], [7.853, 3.942, 7.673], [9.822, 7.876, 0.319], [4.186, 0.621, 8.63], [5.025, 7.901, 9.792], [2.862, 3.17, 4.929], [4.029, 5.38, 9.543], [5.457, 2.766, 2.806], [3.766, 5.293, 6.604], [0.171, 1.446, 1.496], [2.164, 1.781, 10.058], [5.472, 9.035, 7.408], [0.152, 3.483, 6.219], [9.358, 5.919, 7.066], [0.221, 4.049, 1.065], [4.238, 0.447, 1.445], [9.656, 9.588, 2.519], [0.709, 8.842, 5.796]], "Zr": [[3.355, 7.139, 0.065], [3.785, 4.065, 3.29], [5.46, 6.901, 2.756], [6.291, 1.291, 1.529], [8.404, 1.37, 9.144], [7.04, 3.44, 3.953], [7.73, 9.113, 3.791]]}}, "structure_relaxed_by_dft": {"cubic_cell_side_angstrom": 10.399, "positions_angstrom": {"Al": [[8.548, 6.158, 3.746], [4.851, 4.514, 0.368], [1.4, 6.125, 3.095], [3.113, 9.603, 1.971], [7.981, 5.646, 8.268], [8.989, 4.196, 6.274], [3.496, 1.838, 0.685], [10.089, 7.179, 5.734], [4.807, 5.234, 7.983], [6.283, 7.794, 8.577], [0.778, 0.592, 10.253], [0.406, 8.568, 1.504], [0.801, 6.751, 8.242], [6.499, 2.965, 6.893], [0.234, 9.908, 7.154], [7.997, 0.776, 5.972], [3.908, 3.339, 6.383], [2.582, 1.238, 8.368]], "Ge": [[2.835, 6.549, 5.786], [8.924, 8.557, 9.423], [9.604, 0.897, 3.043], [2.234, 9.66, 5.137], [7.908, 4.37, 0.84], [1.343, 2.43, 5.611], [5.087, 9.281, 5.609], [1.006, 2.955, 2.239], [0.04, 4.031, 9.737], [5.766, 0.054, 8.486]], "O": [[3.854, 0.126, 5.375], [6.405, 5.242, 0.639], [6.71, 9.922, 2.269], [4.038, 8.111, 1.838], [10.059, 8.283, 7.999], [10.343, 6.386, 4.038], [6.239, 6.165, 7.75], [1.247, 0.107, 8.473], [9.451, 10.323, 9.975], [1.642, 4.421, 3.068], [7.455, 7.175, 2.723], [9.166, 0.509, 7.27], [1.024, 5.144, 8.929], [8.523, 7.635, 5.015], [6.483, 0.741, 9.98], [1.263, 0.663, 5.863], [2.943, 6.198, 4.08], [0.405, 2.163, 3.812], [5.447, 3.133, 5.439], [5.591, 8.135, 4.338], [8.011, 1.853, 2.859], [6.749, 1.277, 7.492], [2.137, 9.587, 3.421], [1.246, 6.447, 6.493], [7.834, 7.133, 9.209], [5.54, 5.146, 3.712], [7.897, 2.531, 5.634], [7.386, 9.357, 8.669], [5.065, 3.516, 7.809], [8.848, 4.921, 9.815], [1.664, 9.694, 0.838], [2.138, 7.556, 9.005], [7.725, 2.673, 0.373], [6.668, 10.166, 5.303], [1.497, 7.183, 1.746], [3.345, 8.228, 5.885], [2.748, 2.56, 2.095], [10.085, 2.413, 9.191], [8.293, 4.643, 2.531], [3.963, 5.408, 1.644], [4.838, 2.815, 0.281], [8.086, 4.921, 4.936], [2.534, 2.509, 7.174], [8.993, 0.188, 4.606], [7.81, 3.918, 7.663], [9.791, 7.818, 0.322], [4.151, 0.599, 8.607], [4.985, 7.888, 9.738], [2.849, 3.144, 4.906], [4.0, 5.364, 9.496], [5.437, 2.752, 2.789], [3.75, 5.268, 6.564], [0.166, 1.448, 1.506], [2.147, 1.796, 10.014], [5.436, 8.978, 7.354], [0.147, 3.48, 6.212], [9.326, 5.899, 7.065], [0.251, 4.053, 1.061], [4.228, 0.45, 1.434], [9.63, 9.524, 2.522], [0.694, 8.795, 5.762]], "Zr": [[3.305, 7.113, 0.058], [3.785, 4.039, 3.288], [5.445, 6.873, 2.714], [6.272, 1.278, 1.531], [8.345, 1.363, 9.097], [7.017, 3.43, 3.94], [7.703, 9.065, 3.773]]}}, "run_times": ["melt and quench on the learned potential PET-MAD-S 1.6 (with VASP's single points, to correct its pressure), 6 runs (96 to 99 atoms): 5,191 to 9,229 s each on 4 vCPUs (AMD EPYC).", "r²SCAN+rVV10 relaxation in VASP, 6 runs (96 to 99 atoms): 444 to 2,348 s each on 16 vCPUs (AMD EPYC).", "r²SCAN response to a field in VASP, 4 runs (96 to 99 atoms): 1,039 to 2,196 s each on 16 vCPUs (AMD EPYC, Intel Xeon).", "r²SCAN+rVV10 force constants in VASP, 4 runs (96 to 99 atoms): 866 to 1,300 s each on 16 vCPUs (AMD EPYC).", "r²SCAN+rVV10 elastic constants in VASP, 6 runs (96 to 99 atoms): 1,178 to 1,959 s each on 16 vCPUs (AMD EPYC, Intel Xeon).", "HSE06 levels in VASP, 4 runs (96 to 99 atoms): 134 to 249 s each on 16 vCPUs (AMD EPYC, Intel Xeon).", "r²SCAN optical spectrum in VASP, 4 runs (96 to 99 atoms): 664 to 1,166 s each on 16 vCPUs (AMD EPYC, Intel Xeon)."]}